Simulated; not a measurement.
{"formula": "Sr2CaBiO6", "space_group": "C2/m", "property": "orbital make-up of the electronic states", "method": {"name": "r²SCAN, with Löwdin's projections of the states", "program": "our DFT code", "known_error": "In our tests on 61 crystals, our DFT code and VASP agreed within 0.05 eV on a centre and 1 point on a share nine times in ten, but another choice of orbitals often changes a share by 10 to 60% of itself, and typically moves a centre by 0.1 eV, or by 0.3 for an early metal's d and 0.7 for a metal's p."}, "notes": ["Our DFT code projects the states on free atoms' orbitals, made orthogonal by Löwdin's method, and our own script averages over energy, so counts and shares are approximate.", "A shell's centre is the mean energy of the middle 80% of its filled states, over all its element's atoms, and its marks are the means around their 10% and 90% points. Its count includes its share of the bonds, so a formally empty shell has one too.", "What a shell has below the lowest energy that is counted, as in the 2s bands of N, O and F, is left out, so its count can be short.", "Energies are from the Fermi level, and states are counted down to −12 eV, or −17 for Bi 6s. A shell may have gaps between its marks, so its centre is a mean and needn't be a level. Weight in a distant band can pull a mark far out, and the centre too.", "Densities of states are of both spins, and are converged to about 5%, except beside narrow peaks and in dips. Those at the Fermi level are averaged over about 0.1 eV, so beside a steep edge they take in its tail.", "The rest of the states lies in shells that aren't named, such as most elements' outer s, or in no orbital, as between the atoms. Most metals' empty p shells aren't projected on, so their neighbours' counts and shares take in part of that weight.", "The empty d shells of Sr and Ca are projected on for the shares, and not for the counts.", "The d shells of Sr and Ca are wide enough to take in part of the neighbours' states, so their weight at the Fermi level can be too high.", "These states are calculated without spin–orbit coupling, which would split Bi 6p.", "The remaining notes are on the crystal's structure and ground state.", "r²SCAN can give a metal moments that are too large, or that the real one lacks, and can choose the wrong order."], "caution": "The crystal's structure or ground state is in some doubt; see the notes after the results.", "values": {"filled_shells": {"Bi 6s": {"electrons_per_atom": 0.9, "centre_eV": -7.93, "lower_mark_eV": -8.4, "upper_mark_eV": -7.8}, "Bi 6p": {"electrons_per_atom": 1.1, "centre_eV": -3.35, "lower_mark_eV": -3.6, "upper_mark_eV": -3.0}, "O 2p": {"electrons_per_atom": 5.1, "centre_eV": -1.33, "lower_mark_eV": -3.4, "upper_mark_eV": -0.4}}, "states_at_the_fermi_level_per_eV_per_atom": 0.56, "mean_states_per_eV_per_atom_in_ranges_from_the_fermi_level": {"−1.5 to 0 eV": 1.39, "−0.3 to 0 eV": 0.72, "0 to 0.3 eV": 0.33, "0 to 1.5 eV": 0.066}, "shares_at_the_fermi_level_percent": {"O 2p": 96, "Sr 4d": 2, "Ca 3d": 1, "the rest": 2}, "states_at_the_fermi_level_per_eV_per_atom_of_its_element": {"Sr 4d": 0.046, "Ca 3d": 0.045, "Bi 6s": 0.001, "Bi 6p": 0.006, "O 2p": 0.9}}, "structure": {"cell": {"a": 10.346, "b": 6.003, "c": 5.975, "beta": 124.58}, "sites": [["Sr", "4i", 0.2474, 0, 0.7234], ["Ca", "2a", 0, 0, 0], ["Bi", "2d", 0, 0.5, 0.5], ["O", "4i", 0.265, 0, 0.1573], ["O", "8j", 0.0616, 0.2585, 0.3261]], "relaxed_in": "r²SCAN", "starting_structure": "a calculated one from the Alexandria database"}, "ground_state": {"method": "r²SCAN", "program": "our DFT code", "energy_above_hull_meV_per_atom": 93, "magnetic_order": "ferromagnetic"}, "notes_on_the_results": {"notes": ["Within 1.5 eV of the Fermi level the density of states, per eV and atom and averaged over about 0.1 eV, is highest (1.96) at −0.80 eV. It stays above half of that from −1.58 to −0.23 eV, which reaches beyond those 1.5 eV. Within 1.5 eV of the Fermi level it is lowest (0.000) at the upper end of that range.", "The remaining notes are on the crystal's structure and ground state.", "The crystal's carriers and moments are those of holes in its anions' p bands. A functional without exact exchange spreads such holes too far, and so can a hybrid on the same symmetric structure. A real crystal would probably trap them, on single anions or in bonds between two, and not be a magnetic metal."]}, "run_times": {"this_property": ["Our DFT code, r²SCAN single point with density of states, 2 runs (10 atoms, 7×7×7 k-mesh, 14×14×14 k-mesh for the density of states, spin-polarised): 1.8 to 2.1 min each on 16 vCPUs (Intel Xeon).", "Of these, the runs added for the analysis of the shells (methods run: r²SCAN) used 33 vCPU-minutes.", "Of these, the runs added for the analysis of the Fermi level (methods run: r²SCAN) used 29 vCPU-minutes.", "A calculation may also rest on runs that weren't added for it."]}}